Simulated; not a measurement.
{"formula": "K2Na(NH2)3", "space_group": "P4_2/m", "property": "band gap", "method": {"name": "HSE06, without phonons or spin–orbit coupling, but for the values that name the coupling", "program": "dft", "known_error": "In our tests on 150 semiconductors to which it gave 1 to 4 eV, HSE06 missed the measured gap by 0.3 eV on average, and was up to about 1 eV too narrow in ionic ones."}, "values": {"band_gap_eV": 3.52, "gap_type": "indirect", "valence_top_at": "M", "conduction_bottom_at": "Γ", "least_direct_gap_eV": 3.6, "least_direct_gap_at": "Γ", "band_gap_with_spin_orbit_eV": 3.52}, "structure": {"cell": {"a": 6.995, "c": 12.298}, "sites": [["K", "2a", 0, 0, 0], ["K", "2f", 0.5, 0.5, 0.25], ["K", "4i", 0, 0.5, 0.152], ["Na", "4j", 0.3647, 0.3287, 0], ["N", "4j", 0.2749, 0.6599, 0], ["N", "8k", 0.1894, 0.7324, 0.3356], ["H", "8k", 0.0611, 0.668, 0.3521], ["H", "8k", 0.1512, 0.8344, 0.2802], ["H", "8k", 0.2501, 0.2927, 0.4351]], "relaxed_in": "r²SCAN", "starting_structure": "a measured one from the Crystallography Open Database"}, "ground_state": {"method": "r²SCAN", "program": "dft", "energy_above_hull_meV_per_atom": 0, "band_gap_eV": 2.61, "magnetic_order": "none"}, "notes_on_the_results": {"notes": ["Spin–orbit coupling doesn't change the gap in r²SCAN on this structure, and so is taken not to change HSE06's."]}, "run_times": {"this_property": ["HSE06 single point with band energies (48 atoms, 18 k-points, bands at 4 k-points): 47 s on 16 vCPUs (AMD EPYC).", "r²SCAN+SOC single point with band energies (48 atoms, 16 k-points, with a search for the band edges over many further k-points): 19 s on 16 vCPUs (AMD EPYC).", "Together these used 18 vCPU-minutes.", "Of these, the runs added for a study of the band edges with spin–orbit coupling (methods run: r²SCAN+SOC) used 5.1 vCPU-minutes.", "A calculation may also rest on runs that weren't added for it."]}}